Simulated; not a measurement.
{"material": "amorphous Ge₈Se₅₂Te₄₀", "nominal_atomic_percent": {"Ge": 8.0, "Se": 52.0, "Te": 40.0}, "how_its_cells_were_made": "A learned potential (a NEP) cooled 6 melts of about 100 atoms (starting temperature 1200 K) at 0.7 K/ps, under 0.3 GPa, and another, PET-MAD, annealed them. VASP, in r²SCAN+rVV10 without spin, then relaxed each glass's atoms and volume at 0 K. The melts were cooled under a load, which was chosen to bring six trial glasses near their measured densities. So fast a quench leaves more disorder than a real glass has, and the composition may really crystallise or unmix.", "cell": "Number 1 of 6. One cell's values scatter about the glass's.", "atoms_in_the_cell": {"Ge": 8, "Se": 52, "Te": 40}, "structure": {"method": "A learned potential's quench, last relaxed in r²SCAN+rVV10 by our DFT code.", "cubic_cell_side_angstrom": 14.904, "positions_angstrom": {"Ge": [[13.86, 0.45, 3.46], [7.33, 11.78, 0.12], [11.76, 10.43, 5.34], [10.69, 13.52, 4.11], [2.94, 6.16, 0.22], [0.38, 4.65, 7.13], [4.54, 3.99, 12.71], [6.22, 8.56, 6.75]], "Se": [[12.3, 11.88, 3.51], [13.44, 3.08, 6.84], [5.13, 5.55, 14.42], [7.05, 10.14, 8.35], [1.88, 12.34, 0.12], [7.27, 5.68, 11.66], [5.31, 4.69, 10.56], [8.75, 13.55, 2.73], [4.71, 9.65, 5.18], [8.68, 3.41, 6.29], [3.57, 0.5, 11.04], [9.47, 7.26, 13.63], [7.18, 10.61, 12.95], [5.16, 6.77, 7.77], [0.14, 2.48, 3.48], [6.29, 13.86, 14.6], [13.14, 3.14, 11.59], [12.99, 6.84, 9.54], [9.83, 1.55, 7.2], [1.82, 4.14, 0.86], [11.6, 0.81, 4.07], [2.41, 3.63, 6.46], [0.93, 5.38, 9.34], [5.97, 10.66, 1.72], [9.46, 10.89, 5.83], [3.24, 7.33, 2.25], [11.75, 8.16, 4.67], [9.76, 11.84, 9.5], [5.82, 2.04, 13.19], [0.06, 9.86, 2.58], [9.4, 1.95, 11.23], [1.37, 9.17, 8.6], [13.27, 6.8, 11.86], [8.52, 1.42, 0.68], [10.46, 4.94, 1.47], [14.73, 13.93, 5.17], [0.25, 9.52, 10.64], [2.21, 3.59, 12.35], [13.04, 10.59, 7.31], [11.95, 4.99, 12.58], [7.24, 4.5, 2.91], [1.77, 7.34, 13.43], [10.71, 11.12, 13.39], [7.92, 7.75, 5.3], [13.82, 14.24, 1.28], [3.22, 12.86, 4.38], [14.56, 6.53, 5.89], [9.93, 13.15, 6.33], [9.55, 12.1, 0.94], [9.0, 4.91, 10.27], [14.19, 12.67, 12.62], [10.26, 8.4, 2.89]], "Te": [[3.72, 8.96, 12.97], [9.29, 14.59, 12.33], [1.62, 10.95, 12.3], [1.98, 7.63, 5.7], [13.43, 13.58, 8.47], [9.2, 6.47, 8.28], [4.5, 14.46, 8.81], [12.26, 0.87, 0.03], [14.39, 1.99, 13.52], [5.28, 2.98, 2.58], [7.78, 13.24, 10.42], [11.12, 2.13, 9.31], [3.86, 11.64, 6.67], [4.78, 10.4, 9.5], [7.91, 3.33, 13.93], [2.47, 3.34, 9.78], [11.89, 4.49, 5.39], [12.96, 3.97, 2.74], [11.84, 7.8, 0.79], [13.11, 10.79, 14.04], [1.4, 14.14, 10.52], [9.35, 2.93, 2.56], [12.01, 12.57, 10.63], [7.05, 0.48, 8.61], [14.25, 7.42, 2.1], [9.24, 9.14, 12.09], [14.62, 1.1, 9.31], [5.65, 1.25, 4.75], [2.99, 5.4, 4.46], [5.08, 13.8, 2.03], [7.14, 8.39, 1.24], [6.18, 3.05, 6.77], [2.55, 14.54, 1.35], [0.81, 10.93, 6.81], [10.96, 8.37, 9.16], [2.38, 10.28, 1.53], [14.43, 4.71, 14.81], [4.48, 7.75, 10.24], [5.96, 7.33, 3.52], [2.15, 0.03, 5.4]]}}, "density": {"method": "The volume that VASP's r²SCAN+rVV10 gave after the learned potential's quench.", "known_error": "It was about 4% under the measured density in 32 chalcogenide glasses and films.", "g_per_cm3": 4.91}, "thermal_conductivity": {"method": "Calculated by the harmonic theory of Allen and Feldman, in r²SCAN+rVV10 without spin, by our plane-wave PAW DFT code. That relaxed the cell's atoms again at its volume, to 0.003 eV/Å, and found its force constants by perturbation theory, at 300 eV and Γ. They were interpolated to 4×4×4 wavevectors. The long-ranged forces of the Born charges are left out in this cell, where the filled and empty levels at that k-point, which may be a defect's, lie within 0.5 eV, and the levels there are smeared by 0.05 eV. A mode's diffusivity sums its couplings to the others by the heat flux, and we gave that sum's delta function a Gaussian's standard deviation of 0.3 meV, which is four spacings of the lower half of the modes. The modes have Bose–Einstein statistics, and the structure is frozen at every temperature. Anharmonicity, the long free paths of sound waves, any electrons' heat and a film's interfaces are left out.", "known_error": "It usually reads low, and it failed its check on changes. For about 35 chalcogenide glasses and films at room temperature, it gave a median of about 0.75 of the measured value, and 0.6 to 1.15 for eight in ten. Most bulk selenides read about 0.7, as did Ge₂Sb₂Te₅, the best-measured film, while one laboratory's films and two Te-rich glasses mostly read high. It followed the changes among bulk Ge–Ga–Se glasses, but among like tellurides it did worse than assuming none. Other temperatures are unchecked, and many such glasses soften or crystallise below 600 K.", "cautions": ["Some of these results are doubtful; see the notes after them."], "at_300_k_w_per_m_k": 0.132, "along_x_y_and_z_at_300_k_w_per_m_k": [0.139, 0.112, 0.146], "by_temperature_w_per_m_k": {"100 K": 0.125, "150 K": 0.129, "200 K": 0.131, "250 K": 0.132, "300 K": 0.132, "400 K": 0.133, "500 K": 0.133, "600 K": 0.133}, "notes_on_the_results": {"cautions": ["In this cell, some interpolated modes away from Γ are imaginary, and are left out."]}}, "run_times": ["r²SCAN+rVV10 relaxation, perturbation theory and Allen–Feldman sums in our DFT code (100 atoms): 3,217 s on 16 vCPUs (Intel Xeon)."]}